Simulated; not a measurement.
{"formula": "Nb4ZnSnC2", "space_group": "P-6m2", "property": "plasma frequency and Fermi velocity", "method": {"name": "r²SCAN", "program": "The DFT code and BoltzTraP2 26.3.1", "known_error": "In our tests on 28 metals, its plasma frequencies missed the measured ones by 13% in the median and were mostly too high, most of all in the magnets Fe and FeSn, at 1.7 and 2.6 times the measured."}, "notes": ["BoltzTraP2 interpolated the bands from 340 irreducible k-points. The sums over the Fermi surface are at 300 K, without spin–orbit coupling. The plasma frequency is Drude's, unscreened. All electrons are taken to have one mean free path λ, which isn't calculated. Correlations that make electrons heavier are left out."], "structure": {"cell": {"a": 3.196, "c": 13.741}, "sites": [["Nb", "2g", 0, 0, 0.3302], ["Nb", "2h", "1/3", "2/3", 0.159], ["Zn", "1a", 0, 0, 0], ["Sn", "1d", "1/3", "2/3", 0.5], ["C", "2i", "2/3", "1/3", 0.2424]], "relaxed_in": "r²SCAN", "starting_structure": "a calculated one from the Open Quantum Materials Database"}, "values": {"plasma_frequency_eV": 3.92, "rms_fermi_velocity_1e5_m_per_s": 4.21, "resistivity_times_mean_free_path_1e-16_ohm_m2": 14.6, "lowest_plasma_frequency_eV": 3.22, "highest_plasma_frequency_eV": 4.23, "resistivity_times_mean_free_path_along_best_axis_1e-16_ohm_m2": 13.5, "resistivity_times_mean_free_path_along_worst_axis_1e-16_ohm_m2": 17.5}, "ground_state": {"method": "r²SCAN", "program": "dft", "energy_above_hull_meV_per_atom": 57, "magnetic_order": "none"}, "notes_on_the_results": {"notes": ["The plasma frequency is 4.23 eV in the ab plane and 3.22 along c, with a root mean square of 3.92. On their own k-mesh, these sums have 0.51 states per eV and atom at the Fermi level.", "The resistivity times λ is 13.5 × 10⁻¹⁶ Ω m² in the ab plane and 17.5 along c, with a harmonic mean of 14.6."]}, "run_times": {"this_property": ["r²SCAN single point with band energies, 2 runs (8 atoms, 432 k-points): 21 s (bands at 81 k-points) and 23 s (bands at 144 k-points) on 4 vCPUs (AMD EPYC).", "r²SCAN single point with band energies, 3 runs (8 atoms, 432 k-points): from 11 s (bands at 340 k-points) to 26 s (bands at 320 k-points) on 16 vCPUs (AMD EPYC), summing to 52 s.", "BoltzTraP2, band interpolation and Boltzmann transport, 3 runs (8 atoms, 4 bands): from 5 s (81 irreducible k-points) to 5 s (340 irreducible k-points) on 4 vCPUs (Intel Xeon), summing to 15 s.", "Together these used 18 vCPU-minutes."]}}